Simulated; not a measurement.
{"formula": "Ba2Al3Si2", "space_group": "C2/m", "property": "plasma frequency and Fermi velocity", "method": {"name": "r²SCAN", "program": "The DFT code and BoltzTraP2 26.3.1", "known_error": "In our tests on 28 metals, its plasma frequencies missed the measured ones by 13% in the median and were mostly too high, most of all in the magnets Fe and FeSn, at 1.7 and 2.6 times the measured."}, "notes": ["BoltzTraP2 interpolated the bands from 300 irreducible k-points. The sums over the Fermi surface are at 300 K, without spin–orbit coupling. The plasma frequency is Drude's, unscreened. All electrons are taken to have one mean free path λ, which isn't calculated. Correlations that make electrons heavier are left out."], "values": {"plasma_frequency_eV": 2.93, "rms_fermi_velocity_1e5_m_per_s": 4.95, "resistivity_times_mean_free_path_1e-16_ohm_m2": 30.5, "lowest_plasma_frequency_eV": 2.28, "highest_plasma_frequency_eV": 3.88, "resistivity_times_mean_free_path_along_best_axis_1e-16_ohm_m2": 18.5, "resistivity_times_mean_free_path_along_worst_axis_1e-16_ohm_m2": 47.2}, "structure": {"cell": {"a": 13.026, "b": 4.075, "c": 7.119, "beta": 98.63}, "sites": [["Ba", "4i", 0.3278, 0, 0.2619], ["Al", "2a", 0, 0, 0], ["Al", "4i", 0.055, 0, 0.3626], ["Si", "4i", 0.3835, 0, 0.7948]], "relaxed_in": "r²SCAN", "starting_structure": "a calculated one from the Alexandria database"}, "ground_state": {"method": "r²SCAN", "program": "dft", "energy_above_hull_meV_per_atom": 107, "magnetic_order": "none"}, "notes_on_the_results": {"notes": ["The plasma frequency is 3.88 eV along b, 2.37 at 3° from the normal to the bc plane and 2.28 at 3° from c, with a root mean square of 2.93. On their own k-mesh, these sums have 0.36 states per eV and atom at the Fermi level.", "The resistivity times λ is 18.5 × 10⁻¹⁶ Ω m² along b, 43.4 at 13° from the normal to the bc plane and 47.2 at 13° from c, with a harmonic mean of 30.5."]}, "run_times": {"this_property": ["r²SCAN single point with band energies, 3 runs (7 atoms, 270 k-points): from 7 s (bands at 121 k-points) to 12 s (bands at 320 k-points) on 16 vCPUs, summing to 30 s.", "BoltzTraP2, band interpolation and Boltzmann transport, 2 runs (7 atoms, 4 bands): 3 s (121 irreducible k-points) and 4 s (300 irreducible k-points) on 4 vCPUs (AMD EPYC).", "Together these used 8.5 vCPU-minutes."]}}